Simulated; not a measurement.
{"formula": "Cu2FeAlO4", "space_group": "P-3m1", "property": "effective masses", "method": {"name": "r²SCAN+U without spin–orbit coupling or phonons, as the bare bands' conductivity masses, averaged over each edge's carriers at 300 K", "program": "The DFT code and BoltzTraP2 26.3.1"}, "notes": ["A carrier's mass is the harmonic mean over directions.", "The distance to the next band is the least at one k-point, among the states within 0.1 eV of the edge.", "The masses are averaged over magnetic domains.", "The moments are held in their order, which a real crystal may have lost at 300 K. Another order, even of nearly the same energy, can halve or double a heavy mass.", "Values are capped at 50 mₑ. A heavier mass is only rough, and the interpolation's noise can make it far too light.", "The magnetic cell is 4 times as large as the crystal's primitive cell. That folds the bands, so the next band can be the same one, brought from another wavevector.", "These masses can depend strongly on the U, and with the same U two codes differed by a quarter in one of our tests. Real carriers in such a crystal may hop as small polarons, which are left out.", "The remaining notes are on the crystal's structure and ground state.", "r²SCAN binds monovalent Cu in oxides too weakly against divalent Cu and the metal, by about 0.1 eV for each Cu atom in our test against measurement. So it makes Cu₂O unstable against CuO and Cu, though the real one is stable.", "In our tests on oxides, the gap in r²SCAN with a U missed measured ones by 0.5 eV on average, and was about as often too wide as too narrow.", "r²SCAN+U can choose the wrong magnetic order, or give one to a crystal that really has none."], "caution": "Some of these results are doubtful; see the notes after them.", "values": {"electron_mass_mₑ": 2.8, "electron_masses_by_direction_mₑ": {"in the ab plane": 1.9, "along c": "over 50"}, "electron_density_of_states_mass_mₑ": 3.9, "effective_density_of_conduction_states_at_300_K_per_cm3": 2e+20, "distance_to_the_next_conduction_band_of_its_spin_eV": 0.11, "hole_mass_mₑ": 5.0, "hole_masses_by_direction_mₑ": {"in the ab plane": 3.9, "along c": 12}, "hole_density_of_states_mass_mₑ": 17, "effective_density_of_valence_states_at_300_K_per_cm3": 1.7e+21, "distance_to_the_next_valence_band_of_its_spin_eV": 0.0}, "structure": {"cell": {"a": 2.933, "c": 11.41}, "sites": [["Cu", "2d", "1/3", "2/3", 0.2546], ["Fe", "1a", 0, 0, 0], ["Al", "1b", 0, 0, 0.5], ["O", "2d", "1/3", "2/3", 0.0943], ["O", "2d", "1/3", "2/3", 0.4176]], "relaxed_in": "r²SCAN+U (U = 2.5 eV on Fe)", "starting_structure": "a calculated one from the Open Quantum Materials Database"}, "ground_state": {"method": "r²SCAN+U", "program": "dft", "energy_above_hull_meV_per_atom": 28, "magnetic_order": "antiferromagnetic"}, "notes_on_the_results": {"notes": ["Electrons: 1.90 mₑ in the ab plane and 66 along c, with a harmonic mean of 2.81. Their density-of-states mass, with all bands and valleys, is 3.94 mₑ. At the edge's own wavevector, the next band of its spin lies 0.16 eV higher. Among the states within 0.1 eV of the edge, that vertical distance falls to about 0.11 eV.", "The gap of these bands, 0.93 eV, is well under HSE06's, 1.72, but HSE06 can overstate the gaps of such compounds, so either may be the nearer.", "The remaining notes are on the crystal's structure and ground state.", "A non-collinear magnetic order, of which none was calculated, is likely to be lower."], "on_the_method": {"known_error": "We have no test on magnets or on bands as narrow as its holes', whose masses depend strongly on the functional and the U, and whose real carriers often hop as small polarons."}}, "run_times": {"this_property": ["r²SCAN+U single point with band energies, 9 runs (32 atoms, 192 k-points, spin-polarised): from 37 s (bands at 1 k-point) to 2.3 min (bands at 290 k-points) on 16 vCPUs (AMD EPYC), summing to 14 min.", "BoltzTraP2, band interpolation and Boltzmann transport (32 atoms, 22 bands, 817 irreducible k-points): 40 s on 4 vCPUs (AMD EPYC).", "Together these used 3.7 vCPU-hours."]}}